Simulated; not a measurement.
{"formula": "Zr2Co15Ni2", "space_group": "R-3m", "property": "electric field gradients and quadrupole couplings", "method": {"name": "r²SCAN", "program": "our DFT code", "known_error": "In our tests on 74 crystals, none a known magnet or with a U, 83 quadrupole couplings lay typically 10% from the measured ones, but small ones can be far off, and in four salts with nearly degenerate d orbitals Fe's Mössbauer splittings were mostly 1.6 to 3 times too large."}, "notes": ["The gradients are for atoms at rest. Vzz is the tensor's principal value of largest size. A coupling is the size of eQVzz/h, for the isotope's tabulated quadrupole moment Q (Stone, IAEA, INDC(NDS)-0833, 2021). A site's number counts its element's sites in the structure's order.", "The gradient at Ni is less sure than the known error says. In our repeats of gradients over 0.3 × 10²¹ V/m² that passed our other checks, our DFT code's and VASP's sizes differed by over a quarter at 17 of 48 sites of Ni and 12 of 44 of Ir, against 4% of all others.", "The gradients are those of the magnetic state, whose order, uneven filling of the orbitals or slight distortion can give a site a gradient or an asymmetry that the structure's symmetry forbids. Where it makes a site's atoms differ, the largest is given. An NQR line leaves out the hyperfine field of that order, which would split it.", "The remaining notes are on the crystal's structure and ground state.", "r²SCAN puts the magnetic metals Cr, Fe and Co too low in energy beside many of their compounds, so one that has been made can seem unstable, most of all where that element is among its competing phases.", "r²SCAN can give a metal moments that are too large, or that the real one lacks, and can choose the wrong order."], "caution": "Some of these results are doubtful; see the notes after them.", "structure": {"cell": {"a": 8.137, "c": 11.989}, "sites": [["Zr", "6c", 0, 0, 0.3347], ["Co", "9d", 0.5, 0, 0.5], ["Co", "18f", 0.2981, 0, 0], ["Co", "18h", 0.1652, 0.8348, 0.4876], ["Ni", "6c", 0, 0, 0.0997]], "relaxed_in": "r²SCAN", "starting_structure": "a calculated one from the Alexandria database"}, "values": {"sites": {"Zr": {"Vzz_1e21_V_per_m2": 4.46, "asymmetry": 0.0, "isotope": "91Zr", "quadrupole_coupling_size_MHz": 19.0, "highest_NQR_line_MHz": 5.69}, "Co1": {"Vzz_1e21_V_per_m2": 7.0, "asymmetry": 0.62, "Vzz_axis": "at 75° to its shortest bond (to Co)", "isotope": "59Co", "quadrupole_coupling_size_MHz": 71.1, "highest_NQR_line_MHz": 14.6}, "Co2": {"Vzz_1e21_V_per_m2": -3.09, "asymmetry": 0.69, "Vzz_axis": "towards a neighbouring Co", "isotope": "59Co", "quadrupole_coupling_size_MHz": 31.4, "highest_NQR_line_MHz": 6.38}, "Co3": {"Vzz_1e21_V_per_m2": 5.78, "asymmetry": 0.81, "Vzz_axis": "at 59° to its shortest bond (to Co)", "isotope": "59Co", "quadrupole_coupling_size_MHz": 58.7, "highest_NQR_line_MHz": 11.7}, "Ni": {"Vzz_1e21_V_per_m2": 0.99, "asymmetry": 0.0, "isotope": "61Ni", "quadrupole_coupling_size_MHz": 3.89, "highest_NQR_line_MHz": 1.95}}}, "ground_state": {"method": "r²SCAN", "program": "our DFT code", "energy_above_hull_meV_per_atom": 55, "magnetic_order": "ferromagnetic"}, "notes_on_the_results": {"notes": ["By Löwdin's projections, Co1's d orbitals hold 7.76 electrons, and dxy + dx²−y² − (dxz + dyz)/2 − dz² is +0.12, with z along the axis of Vzz; Co2's d orbitals hold 7.76 electrons, and dxy + dx²−y² − (dxz + dyz)/2 − dz² is 0.00, with z along the axis of Vzz; Co3's d orbitals hold 7.76 electrons, and dxy + dx²−y² − (dxz + dyz)/2 − dz² is +0.08, with z along the axis of Vzz. These counts move charge from anions to cations, so they compare only between sites with like neighbours, and to about 0.03 electron. A positive imbalance makes Vzz more positive, but uneven p orbitals, which aren't counted, often outweigh it.", "At Zr and Ni, a coarser mesh of k-points may change the gradient by up to a quarter, or by 0.04 × 10²¹ V/m² where it is small.", "Where the asymmetry is near 1, Vzz's sign and axis say little."]}, "run_times": {"this_property": ["Our DFT code, r²SCAN single point with electric field gradients, 2 runs (19 atoms, spin-polarised): 2.1 min (832 k-points) and 2.4 min (500 k-points) on 16 vCPUs (Intel Xeon).", "Our DFT code, r²SCAN single point (19 atoms, 500 k-points, spin-polarised): 2.0 min on 16 vCPUs (Intel Xeon).", "Together these used 1.8 vCPU-hours."]}}